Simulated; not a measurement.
{"formula": "BaPt3GeP", "space_group": "Cmcm", "property": "plasma frequency and Fermi velocity", "method": {"name": "r²SCAN", "program": "The DFT code and BoltzTraP2 26.3.1", "known_error": "In our tests on 28 metals, its plasma frequencies missed the measured ones by 13% in the median and were mostly too high, most of all in the magnets Fe and FeSn, at 1.7 and 2.6 times the measured."}, "notes": ["BoltzTraP2 interpolated the bands from 138 irreducible k-points. The sums over the Fermi surface are at 300 K, without spin–orbit coupling. The plasma frequency is Drude's, unscreened. All electrons are taken to have one mean free path λ, which isn't calculated. Correlations that make electrons heavier are left out."], "values": {"plasma_frequency_eV": 3.21, "rms_fermi_velocity_1e5_m_per_s": 4.89, "resistivity_times_mean_free_path_1e-16_ohm_m2": 25.4, "lowest_plasma_frequency_eV": 2.47, "highest_plasma_frequency_eV": 3.59, "resistivity_times_mean_free_path_along_best_axis_1e-16_ohm_m2": 21.9, "resistivity_times_mean_free_path_along_worst_axis_1e-16_ohm_m2": 36.9}, "structure": {"cell": {"a": 6.636, "b": 12.642, "c": 6.292}, "sites": [["Ba", "4c", 0, 0.2481, 0.25], ["Pt", "4c", 0, 0.7564, 0.25], ["Pt", "8e", 0.2874, 0, 0], ["Ge", "4c", 0, 0.9479, 0.25], ["P", "4c", 0, 0.5785, 0.25]], "relaxed_in": "r²SCAN", "starting_structure": "a calculated one from the Alexandria database"}, "ground_state": {"method": "r²SCAN", "program": "dft", "energy_above_hull_meV_per_atom": 62, "magnetic_order": "none"}, "notes_on_the_results": {"notes": ["The plasma frequency is 3.59 eV along c, 3.45 along b and 2.47 along a, with a root mean square of 3.21. On their own k-mesh, these sums have 0.36 states per eV and atom at the Fermi level.", "The resistivity times λ is 21.9 × 10⁻¹⁶ Ω m² along b, 22.0 along c and 36.9 along a, with a harmonic mean of 25.4."]}, "run_times": {"this_property": ["r²SCAN single point with band energies, 3 runs (12 atoms, 200 k-points): from 16 s (bands at 60 k-points) to 21 s (bands at 320 k-points) on 16 vCPUs (AMD EPYC), summing to 56 s.", "BoltzTraP2, band interpolation and Boltzmann transport, 2 runs (12 atoms, 6 bands): 4 s (60 irreducible k-points) and 4 s (138 irreducible k-points) on 4 vCPUs (AMD EPYC).", "Together these used 15 vCPU-minutes."]}}